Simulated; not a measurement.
{"formula": "AuAsS", "space_group": "Pca2_1", "property": "lattice thermal conductivity", "of": {"temperature_K": 300}, "method": {"name": "the phonons' Boltzmann equation with three-phonon, four-phonon and isotope scattering, and wave-like tunnelling between branches, on forces from r²SCAN+rVV10", "program": "The DFT code, phono3py 4.13 and FourPhonon 1.3, with our own scripts for the force constants", "known_error": "In our test of r²SCAN+rVV10 near 300 K on 14 crystals of layers or chains, and none of molecules, it was typically a factor of 1.4 from the measured value, and mostly too high."}, "notes": ["The conductivity is a mean over directions, for the perfect lattice as it is at 0 K, whether or not that survives to this temperature.", "The force constants were fitted to the forces in 118 randomly displaced supercells, with Born charges found by perturbation theory with r²SCAN.", "Across weak bonds the value is the least sure: in three layered crystals, other random supercells moved it by 11 to 24%, and the ratio of the best direction to the worst by up to 37%.", "The strongest bonds set the cubic forces' share, which says little of a loosely held atom.", "The carriers' medians are weighted by the heat that each mode carries, and that of the free path needn't be the product of the other two. These medians follow whichever modes still carry the heat, so more scattering can raise them.", "The carriers' speed along a direction is only its part that way, and the figures that name no direction are of the mean.", "Branches are counted from the lowest at each wavevector.", "The phonons' mesh has 693 wavevectors, and a listed mode's share of the heat is that of all its equivalent wavevectors together. The modes nearest Γ also stand for the longer waves that the mesh misses, so their shares, and those of the lowest frequencies, depend on the mesh.", "The grains' walls are taken to scatter every phonon. The values by axis within one grain include tunnelling.", "The crystal is taken as perfectly ordered, and any mixing of its elements on one kind of site, as in a solid solution, would usually lower the conductivity, and greatly if their masses differ widely.", "Wavevectors q are in the reciprocal axes of the conventional cell.", "The values leave out spin–orbit coupling."], "caution": "Some of these results are doubtful; see the notes after them.", "structure": {"cell": {"a": 7.948, "b": 5.825, "c": 5.666}, "sites": [["Au", "4a", 0.0016, 0.2494, 0], ["As", "4a", 0.0988, 0.1393, 0.4011], ["S", "4a", 0.0871, 0.6406, 0.1033]], "relaxed_in": "r²SCAN+rVV10", "starting_structure": "a calculated one from the Alexandria database"}, "values": {"conductivity_W_per_m_K": 13, "conductivity_by_axis_W_per_m_K": {"a": 1.9, "b": 20, "c": 17}, "isotopically_pure_conductivity_W_per_m_K": 13, "conductivity_in_100_nm_grains_W_per_m_K": 6.2, "conductivity_by_axis_within_one_100_nm_grain_W_per_m_K": {"a": 0.9, "b": 9.7, "c": 8.1}, "frequency_below_which_heat_is_carried_in_100_nm_grains_cm-1": {"50%": 50, "90%": 96}, "percent_of_heat_by_the_lowest_three_branches_in_100_nm_grains": 33, "lattice_thermal_diffusivity_mm2_per_s": 7.5, "isochoric_heat_capacity_MJ_per_m3_K": 1.75, "heat_carriers": {"median_free_path_nm": 100, "median_speed_km_per_s": 2.1, "median_lifetime_ps": 50, "percent_of_heat_capacity_that_carries_half_the_heat": 1.9}, "heat_carriers_along_the_best_direction": {"median_speed_km_per_s": 2.0, "median_lifetime_ps": 48, "percent_of_heat_capacity_that_carries_half_the_heat": 1.1}, "heat_carriers_along_the_worst_direction": {"median_speed_km_per_s": 0.97, "median_lifetime_ps": 76, "percent_of_heat_capacity_that_carries_half_the_heat": 0.24}, "frequency_below_which_heat_is_carried_cm-1": {"50%": 37, "90%": 82}, "percent_of_heat_by_frequency_cm-1": {"0 to 20": 13, "20 to 30": 15, "30 to 40": 28, "40 to 50": 12, "50 to 60": 6, "60 to 70": 8, "70 to 80": 7, "80 to 90": 3, "90 to 100": 4, "over 100": 4}, "percent_of_heat_by_branch": {"1": 13, "2": 20, "3": 11, "4": 17, "5": 12, "6": 7, "7 to 36": 20}, "modes_that_carry_the_most_heat": [{"branch": 4, "at": "q = (1/7, 1/9, 1/11)", "equivalent_wavevectors": 8, "frequency_cm-1": 36, "speed_km_per_s": 4.0, "lifetime_ps": 80, "percent_of_heat": 2.8}, {"branch": 4, "at": "q = (1/7, 1/9, 0)", "equivalent_wavevectors": 4, "frequency_cm-1": 31, "speed_km_per_s": 4.3, "lifetime_ps": 100, "percent_of_heat": 2.2}, {"branch": 3, "at": "q = (0, 0, 1/11)", "equivalent_wavevectors": 2, "frequency_cm-1": 23, "speed_km_per_s": 4.2, "lifetime_ps": 210, "percent_of_heat": 2.2}, {"branch": 2, "at": "q = (0, 1/9, 0)", "equivalent_wavevectors": 2, "frequency_cm-1": 15, "speed_km_per_s": 2.4, "lifetime_ps": 490, "percent_of_heat": 2.1}, {"branch": 4, "at": "q = (0, 1/9, 1/11)", "equivalent_wavevectors": 4, "frequency_cm-1": 35, "speed_km_per_s": 4.2, "lifetime_ps": 95, "percent_of_heat": 2.0}, {"branch": 2, "at": "q = (1/7, 0, 1/11)", "equivalent_wavevectors": 4, "frequency_cm-1": 14, "speed_km_per_s": 2.3, "lifetime_ps": 320, "percent_of_heat": 1.9}, {"branch": 4, "at": "q = (0, 1/9, 0)", "equivalent_wavevectors": 2, "frequency_cm-1": 31, "speed_km_per_s": 4.7, "lifetime_ps": 120, "percent_of_heat": 1.9}, {"branch": 2, "at": "q = (1/7, 1/9, 1/11)", "equivalent_wavevectors": 8, "frequency_cm-1": 25, "speed_km_per_s": 2.8, "lifetime_ps": 110, "percent_of_heat": 1.8}], "heat_capacity_weighted_anharmonic_linewidth_percent_of_frequency": 0.79, "cubic_forces_at_classical_thermal_displacements_percent_of_harmonic": 16, "four_phonon_percent_of_heat_carrying_phonons_scattering": 12, "tunnelling_percent_of_conductivity": 0}, "ground_state": {"method": "r²SCAN+rVV10", "program": "dft", "energy_above_hull_meV_per_atom": 5, "magnetic_order": "none"}, "notes_on_the_results": {"notes": ["The conductivity would be 17% higher without four-phonon scattering, and 6% lower in the relaxation-time approximation.", "Our own correction for the longest sound waves, which phono3py's mesh samples poorly, gives 9% of the conductivity.", "By the fitted force constants, the lowest optical mode at Γ is 21 cm⁻¹, moving the atoms mostly along b, with 67% of its kinetic energy on Au and 24% on As; and the lowest mode of the waves that double the cell, at q = (1/2, 0, 0), is 15 cm⁻¹, moving the atoms mostly along b, with 65% of its kinetic energy on Au, 25% on As and 10% on S. Under 40 cm⁻¹ the fit can be off by tens of cm⁻¹, and can hide a weak instability. A mode can be low because its atoms are heavy, so these shares needn't show which atom is held most loosely.", "A separate calculation of its harmonic spectrum, by frozen waves, found no imaginary mode at its own wavevectors.", "The remaining notes are on the crystal's structure and ground state.", "At its size, the gap in r²SCAN+rVV10 is typically 20 to 40% too narrow, by our tests, and can be under half the real one."]}, "run_times": {"this_property": ["Drawing of randomly displaced supercells: 2 s on 4 vCPUs (Intel Xeon).", "r²SCAN+rVV10 single point, 116 runs: from 7 s (36 atoms, 12 k-points) to 31 s (60 atoms, 12 k-points) on 16 vCPUs, summing to 26 min.", "r²SCAN+rVV10 single point, 6 runs (36 atoms, 6 k-points): 12 to 14 s each on 4 vCPUs (AMD EPYC), summing to 75 s.", "r²SCAN DFPT permittivity and Born charges with their ground state (12 atoms, 96 k-points, further k-points of its own for the field's response): 5.2 min on 4 vCPUs (Intel Xeon Platinum 8488C).", "phono3py and FourPhonon, phonon Boltzmann transport with three-phonon scattering and randomly sampled four-phonon processes, after a fit of force constants to given forces (12 atoms, 693 three-phonon q-points): 5.6 min on 16 vCPUs (AMD EPYC).", "Together these used 9.0 vCPU-hours."]}}